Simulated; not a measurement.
{"formula": "Na2AgSb", "space_group": "Cmcm", "property": "relaxed structure and formation energy", "method": {"name": "r²SCAN+rVV10", "program": "dft", "known_error": "On compounds with a large volume per atom in our tests, it missed measured formation enthalpies by 0.06 eV per atom and volumes by 1.7% on average. Its competing phases and elements may have used one too. Put on one zero, their energies agreed within 0.13 meV per atom in nine of ten, but about one magnetic run in fifty ended in another state."}, "notes": ["A learned potential took the relaxation's first steps, and DFT finished it. No distortion of lower symmetry was looked for, except any that an order of spins or orbitals brings, so the crystal may be unstable against one.", "The values with spin–orbit coupling rest on a further run, with no atom moved. All the others leave it out.", "The hull is built from a list of measured and predicted phases of these elements, in the same method. Most of those were relaxed by a learned potential and then loosely by DFT, which in a few left the potential's cell as it was.", "In our tests the cohesive energies of 22 transition metals missed by 0.4 eV per atom on average, and a compound carries its elements' errors in proportion.", "The formation energy is relative to bcc Na, fcc Ag and rhombohedral Sb.", "Without spin–orbit coupling, a narrow gap in r²SCAN+rVV10 of a compound of Sb, Te, Hg or Tl can be too wide as well as too narrow."], "caution": "Some of these results are doubtful; see the notes after them.", "values": {"formation_energy_eV_per_atom": -0.419, "energy_above_hull_meV_per_atom": 0, "cohesive_energy_eV_per_atom": 2.48, "band_gap_eV": 0.83, "gap_is_direct": false, "least_direct_gap_eV": 0.98, "density_g_per_cm3": 4.46, "volume_Å3_per_atom": 25.68, "magnetic_order": "none", "formation_energy_with_spin_orbit_eV_per_atom": -0.419, "band_gap_with_spin_orbit_eV": 0.78, "least_direct_gap_with_spin_orbit_eV": 0.94, "dimensions_of_bonding": 3, "is_polar": false, "nearest_neighbours_Å": {"Ag–Sb": 2.7, "Na–Sb": 3.16}, "neighbours": {"Na": "4 Sb (1 at 3.16, 1 at 3.25 and 2 at 3.32 Å), 5 Na (1 at 3.25, 2 at 3.52 and 2 at 3.69 Å) and 4 Ag (2 at 3.48 and 2 at 3.51 Å)", "Ag": "2 Sb at 2.70 Å, 2 Ag at 2.85 Å and 8 Na (4 at 3.48 and 4 at 3.51 Å)", "Sb": "2 Ag at 2.70 Å (64° apart) and 8 Na (2 at 3.16, 2 at 3.25 and 4 at 3.32 Å)"}, "lowest_mixture_of_other_formulas": [{"formula": "Na3Sb", "space_group": "P6_3/mmc", "share_of_atoms": 0.5, "formation_energy_eV_per_atom": -0.56, "structure_is_from": "the Materials Project"}, {"formula": "NaSb", "space_group": "P2_1/c", "share_of_atoms": 0.25, "formation_energy_eV_per_atom": -0.437, "structure_is_from": "the Materials Project"}, {"formula": "Ag", "share_of_atoms": 0.25}], "energy_above_that_mixture_meV_per_atom": -30}, "measured": ["Measured at an unlisted temperature: a = 9.292 Å, b = 7.903 Å and c = 5.773 Å (Zeitschrift für Naturforschung B 34, 354, 1979; COD 7209348). The relaxed volume is 3.1% smaller. In the measured cell, the relaxed fractional coordinates put every atom within 0.04 Å of its measured place.", "Measured: volume 26.50 Å³/atom (diffraction)."], "structure": {"cell": {"a": 9.162, "b": 7.866, "c": 5.701}, "sites": [["Na", "8g", 0.1776, 0.3509, 0.25], ["Ag", "4a", 0, 0, 0], ["Sb", "4c", 0, 0.7084, 0.25]], "relaxed_in": "r²SCAN+rVV10", "before_relaxation": {"source": "a measured one from the Crystallography Open Database", "space_group": "Cmcm", "cell": {"a": 9.292, "b": 7.903, "c": 5.773}, "sites": [["Na", "8g", 0.1771, 0.3523, 0.25], ["Ag", "4a", 0, 0, 0], ["Sb", "4c", 0, 0.7127, 0.25]]}}, "notes_on_the_results": {"notes": ["Learned potentials relaxed some other structures of this formula and put them higher, and DFT didn't calculate them, so one may still be lower. The nearest is in space group F-43m, and is estimated to lie about 50 meV per atom higher.", "The relaxed crystal is itself among the listed phases, one from the Materials Project, and the Materials Project or the COD lists a sample in its space group.", "No moments survive from a start with parallel spins.", "The band gap is indirect, from the zone-boundary point k = (1, 0, 0) to Γ. The least direct gap lies at the zone-boundary point k = (1, 0, 0). Here k is in the reciprocal axes of the conventional cell."]}, "run_times": {"relaxation_and_ground_state": ["r²SCAN+rVV10 single point, 4 runs (8 atoms): from 6 s (48 k-points, spin-polarised) to 12 s (192 k-points) on 4 vCPUs (AMD EPYC), summing to 38 s.", "r²SCAN+rVV10 relaxation (8 atoms, 96 k-points, 5 steps): 8 s on 16 vCPUs (AMD EPYC).", "r²SCAN+rVV10 single point with band energies (8 atoms, 120 k-points, bands at 118 k-points): 9 s on 16 vCPUs (AMD EPYC).", "r²SCAN+rVV10 single point with band energies (8 atoms, 120 k-points, bands at 53 k-points): 12 s on 4 vCPUs (AMD EPYC).", "r²SCAN+rVV10+SOC single point with band energies (8 atoms, 72 k-points, bands at 11 k-points): 7 s on 16 vCPUs (AMD EPYC).", "Together these used 9.7 vCPU-minutes."]}}